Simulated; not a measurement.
{"formula": "Al4SiC4", "space_group": "P6_3mc", "property": "electronic permittivity and Born charges", "method": {"name": "HSE06 perturbation theory, with the ions held, on the structure from r²SCAN", "program": "dft", "known_error": "In our tests of HSE06 on 19 crystals without moments, the electronic permittivity was typically 2% from the measured one, and at worst 35% too low."}, "notes": ["The indices and the reflectance, at normal incidence, hold well below the gap and above the vibrations, and the polarisability is by Clausius and Mossotti's relation. A single permittivity is a mean over directions, and the single index and the reflectance follow from the mean electronic permittivity. The principal indices are listed lowest first, and the birefringence is their spread.", "Tensors have x along a and y in the plane of a and b, and a Born tensor is that of the atom at its site's listed position, with a row for each direction of the field. An element's sites are numbered in the structure's order.", "The structure's stability wasn't tested in HSE06.", "The remaining notes are on the crystal's structure and ground state.", "The gap in r²SCAN is typically 20 to 30% too narrow, by our tests."], "caution": "Some of these results are doubtful; see the notes after them.", "structure": {"cell": {"a": 3.276, "c": 21.687}, "sites": [["Al", "2a", 0, 0, 0], ["Al", "2b", "1/3", "2/3", 0.0849], ["Al", "2b", "1/3", "2/3", 0.3035], ["Al", "2b", "1/3", "2/3", 0.8956], ["Si", "2a", 0, 0, 0.1858], ["C", "2a", 0, 0, 0.1], ["C", "2a", 0, 0, 0.3488], ["C", "2b", "1/3", "2/3", 0.2132], ["C", "2b", "1/3", "2/3", 0.9836]], "relaxed_in": "r²SCAN", "starting_structure": "a measured one from the Crystallography Open Database"}, "values": {"electronic_permittivity": 6.93, "refractive_index": 2.63, "principal_refractive_indices": [2.576, 2.576, 2.743], "birefringence": 0.167, "reflectance_below_the_gap": 0.202, "electronic_polarisability_Å3_per_formula_unit": 16.0, "electronic_permittivity_tensor": [[6.63, 0, 0], [0, 6.63, 0], [0, 0, 7.52]], "born_charges_e": [{"site": "Al1", "mean": 2.38, "tensor": [[2.32, 0, 0], [0, 2.32, 0], [0, 0, 2.49]]}, {"site": "Al2", "mean": 2.45, "tensor": [[2.25, 0, 0], [0, 2.25, 0], [0, 0, 2.85]]}, {"site": "Al3", "mean": 2.61, "tensor": [[2.55, 0, 0], [0, 2.55, 0], [0, 0, 2.72]]}, {"site": "Al4", "mean": 2.63, "tensor": [[2.54, 0, 0], [0, 2.54, 0], [0, 0, 2.79]]}, {"site": "Si", "mean": 2.76, "tensor": [[2.72, 0, 0], [0, 2.72, 0], [0, 0, 2.85]]}, {"site": "C1", "mean": -3.12, "tensor": [[-2.69, 0, 0], [0, -2.69, 0], [0, 0, -3.97]]}, {"site": "C2", "mean": -3.67, "tensor": [[-3.89, 0, 0], [0, -3.89, 0], [0, 0, -3.22]]}, {"site": "C3", "mean": -2.94, "tensor": [[-2.95, 0, 0], [0, -2.95, 0], [0, 0, -2.92]]}, {"site": "C4", "mean": -3.1, "tensor": [[-2.85, 0, 0], [0, -2.85, 0], [0, 0, -3.59]]}]}, "ground_state": {"method": "r²SCAN", "program": "dft", "energy_above_hull_meV_per_atom": 51, "magnetic_order": "none"}, "notes_on_the_results": {"notes": ["The field's k-mesh was a little too coarse. So the response is corrected by two thirds of the change that r²SCAN shows from that mesh to a converged one, since HSE06's electronic permittivity changed by about that share in our tests. Uncorrected, its mean is 6.80.", "Where the gap without exact exchange is narrow or closed, as it is here, HSE06's electronic permittivity can be far off.", "The remaining notes are on the crystal's structure and ground state.", "Learned potentials relaxed some other structures of this formula and put them higher, and DFT didn't calculate them, so one may still be lower."]}, "run_times": {"this_property": ["HSE06 single point (18 atoms, 27 k-points): 9 s on 16 vCPUs (AMD EPYC).", "HSE06 DFPT permittivity and Born charges with their ground state (18 atoms, 27 k-points): 1.8 min on 16 vCPUs (AMD EPYC).", "r²SCAN DFPT permittivity and Born charges with their ground state (18 atoms, 27 k-points): 14 s on 4 vCPUs (AMD EPYC).", "r²SCAN DFPT permittivity and Born charges with their ground state (18 atoms, 128 k-points, 128-point k-mesh for the field's response in a reduced basis): 66 s on 16 vCPUs (AMD EPYC).", "Together these used 50 vCPU-minutes."]}}